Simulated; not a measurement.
{"formula": "Y4HfAs5", "space_group": "I4/m", "property": "Bader charges", "method": {"name": "r²SCAN, with Bader's analysis of the density", "program": "our DFT code", "known_error": "In our tests on over 100 crystals, our DFT code's and VASP's mean charges of an element differed by 0.01 e in the median, and by about 0.3 e at most, in perchlorates, where our DFT code's match a calculation with all the electrons."}, "notes": ["A Bader charge is not an oxidation state: in a salt it's usually smaller, and in an alloy it also counts how the atoms share the space.", "Our own script averages the atoms' charges, and gives any maximum of the density on a bond between two like atoms of a non-metal or metalloid to those atoms.", "Electrons between the atoms, as in an electride, count as an atom's unless the density has a maximum there.", "The values leave out spin–orbit coupling."], "values": {"mean_charges_e": {"Y": 1.79, "Hf": 1.87, "As": -1.8}, "mean_basin_volumes_Å3": {"Y": 15.3, "Hf": 15.1, "As": 31.6}}, "structure": {"cell": {"a": 9.046, "c": 5.729}, "sites": [["Y", "8h", 0.1993, 0.4033, 0], ["Hf", "2a", 0, 0, 0], ["As", "2b", 0, 0, 0.5], ["As", "8h", 0.0969, 0.711, 0]], "relaxed_in": "r²SCAN", "starting_structure": "a calculated one from the Alexandria database"}, "ground_state": {"method": "r²SCAN", "program": "our DFT code", "energy_above_hull_meV_per_atom": 14, "magnetic_order": "none"}, "run_times": {"this_property": ["Our DFT code, r²SCAN single point with Bader charges (10 atoms, 384 k-points): 31 s on 4 vCPUs (AMD EPYC)."]}}